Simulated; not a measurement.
{"formula": "NaGeTeO5", "space_group": "C2/c", "property": "orbital make-up of the electronic states", "method": {"name": "r²SCAN, with Löwdin's projections of the states", "program": "our DFT code", "known_error": "In our tests on 61 crystals, our DFT code and VASP agreed within 0.05 eV on a centre and 1 point on a share nine times in ten, but another choice of orbitals often changes a share by 10 to 60% of itself, and typically moves a centre by 0.1 eV, or by 0.3 for an early metal's d and 0.7 for a metal's p."}, "notes": ["Our DFT code projects the states on free atoms' orbitals, made orthogonal by Löwdin's method, and our own script averages over energy, so counts and shares are approximate.", "A shell's centre is the mean energy of the middle 80% of its filled states, over all its element's atoms, and its marks are the means around their 10% and 90% points. Its count includes its share of the bonds, so a formally empty shell has one too.", "What a shell has below the lowest energy that is counted, as in the 2s bands of N, O and F, is left out, so its count can be short.", "Energies are from the Fermi level, and states are counted down to −12 eV, or −17 for Ge 4s and Te 5s. A shell may have gaps between its marks, so its centre is a mean and needn't be a level. Weight in a distant band can pull a mark far out, and the centre too.", "Densities of states are of both spins, and are converged to about 5%, except beside narrow peaks and in dips. Those at the Fermi level are averaged over about 0.1 eV, so beside a steep edge they take in its tail.", "The rest of the states lies in shells that aren't named, such as most elements' outer s, or in no orbital, as between the atoms. Most metals' empty p shells aren't projected on, so their neighbours' counts and shares take in part of that weight.", "These states are calculated without spin–orbit coupling, which would split Te 5p."], "caution": "The crystal's structure or ground state is in some doubt; see the notes after the results.", "values": {"filled_shells": {"Ge 4s": {"electrons_per_atom": 0.5, "centre_eV": -9.33, "lower_mark_eV": -11.9, "upper_mark_eV": -5.5}, "Ge 4p": {"electrons_per_atom": 1.0, "centre_eV": -6.26, "lower_mark_eV": -8.0, "upper_mark_eV": -4.0}, "Te 5s": {"electrons_per_atom": 1.2, "centre_eV": -9.82, "lower_mark_eV": -13.5, "upper_mark_eV": -0.4}, "Te 5p": {"electrons_per_atom": 1.4, "centre_eV": -7.65, "lower_mark_eV": -9.5, "upper_mark_eV": -5.0}, "O 2p": {"electrons_per_atom": 4.9, "centre_eV": -4.6, "lower_mark_eV": -8.0, "upper_mark_eV": -3.1}}, "states_at_the_fermi_level_per_eV_per_atom": 0.071, "mean_states_per_eV_per_atom_in_ranges_from_the_fermi_level": {"−1.5 to 0 eV": 0.083, "−0.3 to 0 eV": 0.12, "0 to 0.3 eV": 0.08, "0 to 1.5 eV": 0.081}, "shares_at_the_fermi_level_percent": {"O 2p": 52, "Te 5s": 30, "Te 5p": 4, "Ge 4p": 4, "Ge 4s": 1, "the rest": 9}, "states_at_the_fermi_level_per_eV_per_atom_of_its_element": {"Ge 4s": 0.005, "Ge 4p": 0.02, "Te 5s": 0.17, "Te 5p": 0.025, "O 2p": 0.059}}, "structure": {"cell": {"a": 6.891, "b": 9.005, "c": 7.505, "beta": 115.18}, "sites": [["Na", "4e", 0, 0.3307, 0.25], ["Ge", "4e", 0, 0.6833, 0.25], ["Te", "4a", 0, 0, 0], ["O", "4e", 0, 0.0717, 0.25], ["O", "8f", 0.109, 0.2071, 0.62], ["O", "8f", 0.1878, 0.4388, 0.9195]], "relaxed_in": "r²SCAN", "starting_structure": "a calculated one from the Alexandria database"}, "ground_state": {"method": "r²SCAN", "program": "our DFT code", "energy_above_hull_meV_per_atom": 111, "magnetic_order": "none"}, "notes_on_the_results": {"notes": ["Within 1.5 eV of the Fermi level the density of states, per eV and atom and averaged over about 0.1 eV, is highest (0.23) at −0.35 eV. It stays above half of that from −0.58 to −0.18 eV. Unaveraged, it is under 0.002, as in a gap or a very light band, from about −2.62 to −1.42 eV.", "The remaining notes are on the crystal's structure and ground state.", "By the formula's charges, its Te has a partly filled s shell, so in the real crystal those ions may split into two valences and open a gap. In our tests BaBiO₃, SrBiO₃ and BiO₂ were metals with one Bi site, but had gaps in lower forms with two."]}, "run_times": {"this_property": ["Our DFT code, r²SCAN single point with density of states (16 atoms, 294 k-points, 1,690-point k-mesh for the density of states): 89 s on 16 vCPUs (Intel Xeon)."]}}